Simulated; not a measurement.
{"formula": "SrCaTi2O6", "space_group": "Pmc2_1", "property": "effective masses", "method": {"name": "r²SCAN without spin–orbit coupling or phonons, as the bare bands' conductivity masses, averaged over each edge's carriers at 300 K", "program": "The DFT code and BoltzTraP2 26.3.1", "known_error": "In our tests against HSE06 with spin–orbit coupling, r²SCAN's mean masses were 8% off for the electrons of 12 semiconductors and 13% off for the holes of nine, which were mostly too light."}, "notes": ["A carrier's mass is the harmonic mean over directions.", "The distance to the next band is the least at one k-point, among the states within 0.1 eV of the edge.", "Coordinates of k are in the reciprocal axes of the conventional cell.", "The remaining notes are on the crystal's structure and ground state.", "The gap in r²SCAN is typically 20 to 30% too narrow, by our tests."], "structure": {"cell": {"a": 7.712, "b": 5.474, "c": 5.499}, "sites": [["Sr", "2a", 0, 0.2512, 0], ["Ca", "2b", 0.5, 0.2449, 0.0496], ["Ti", "4c", 0.255, 0.2541, 0.5239], ["O", "2a", 0, 0.2049, 0.5101], ["O", "2b", 0.5, 0.3168, 0.4894], ["O", "4c", 0.2286, 0.4738, 0.2286], ["O", "4c", 0.287, 0.0289, 0.783]], "relaxed_in": "r²SCAN", "starting_structure": "a calculated one from the Alexandria database"}, "values": {"electron_mass_mₑ": 1.0, "electron_masses_by_direction_mₑ": {"along a": 0.72, "along c": 1.2, "along b": 1.4}, "electron_density_of_states_mass_mₑ": 1.2, "effective_density_of_conduction_states_at_300_K_per_cm3": 3.1e+19, "conduction_bottom_at": "Γ", "distance_to_the_next_conduction_band_eV": 0.02, "hole_mass_mₑ": 3.0, "hole_masses_by_direction_mₑ": {"along a": 2.4, "along b": 3.1, "along c": 3.7}, "hole_density_of_states_mass_mₑ": 7.3, "effective_density_of_valence_states_at_300_K_per_cm3": 4.9e+20, "valence_top_at": "zone-boundary point k = (0, 0.5, 0.5)", "distance_to_the_next_valence_band_eV": 0.0}, "ground_state": {"method": "r²SCAN", "program": "dft", "energy_above_hull_meV_per_atom": 13, "magnetic_order": "none"}, "notes_on_the_results": {"notes": ["Two bands meet at the valence top."]}, "run_times": {"this_property": ["r²SCAN single point with band energies, 6 runs (20 atoms, 36 k-points): from 12 s (bands at 54 k-points) to 33 s (bands at 320 k-points) on 16 vCPUs (AMD EPYC), summing to 2.2 min.", "r²SCAN single point with band energies (20 atoms, 36 k-points, bands at 1 k-point): 23 s on 4 vCPUs (AMD EPYC).", "BoltzTraP2, band interpolation and Boltzmann transport (20 atoms, 11 bands, 596 irreducible k-points): 19 s on 4 vCPUs (Intel Xeon).", "Together these used 38 vCPU-minutes."]}}